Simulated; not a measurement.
{"formula": "C8H16N4O5", "space_group": "P2_1", "property": "relaxed structure and formation energy", "method": {"name": "r²SCAN+rVV10", "program": "dft", "known_error": "On molecular and organic crystals with hydrogen in our tests, none with a Hubbard U, it put 14 formation energies 0.1 eV per atom below their measured enthalpies, and made volumes 5% too small, on average. Its competing phases and elements may have used any of our builds. Put on one zero, their energies agreed within 0.13 meV per atom in nine of ten, but about one magnetic run in fifty ended in another state."}, "notes": ["The hull is built from a list of measured and predicted phases of these elements, in the same method. Most of those were relaxed by a learned potential and then loosely by DFT, which in a few left the potential's cell as it was.", "The formation energy leaves out zero-point energy, which matters with so much hydrogen, and in our tests those of compounds rich in N–H bonds lay 0.06 to 0.19 eV per atom below their measured enthalpies.", "The cohesive energy is relative to free atoms, and not to free molecules.", "An organic compound can lie far above the hull and still keep, since its bonds change only over high barriers.", "The groups are judged by their atoms' distances, and leave out bonds to metals.", "A label such as C1 counts that element's sites, in the structure's order.", "The formation energy is relative to graphite, H₂ molecules, O₂ molecules and N₂ molecules.", "Our list of phases has no other structure of this formula, so none was compared.", "In a crystal of molecules, the gap in r²SCAN+rVV10 was typically 35 to 45% narrower than by G₀W₀ in our tests."], "values": {"formation_energy_eV_per_atom": -0.486, "energy_above_hull_meV_per_atom": 121, "cohesive_energy_eV_per_atom": 4.5, "band_gap_eV": 4.75, "gap_is_direct": true, "least_direct_gap_eV": 4.75, "density_g_per_cm3": 1.54, "volume_Å3_per_atom": 8.09, "magnetic_order": "none", "covalent_groups_of_non_metals_per_formula_unit": {"C8H12N4O3": 1, "H2O": 2}, "dimensions_of_bonding": 0, "is_polar": true, "nearest_neighbours_Å": {"H–O": 0.98, "H–N": 1.02, "C–H": 1.08, "C–O": 1.23, "C–N": 1.32, "C–C": 1.37}, "neighbours": {"C1": "2 H at 1.09 and 1.10 Å (106° apart) and 2 C at 1.49 and 1.54 Å (C–C–C 113°)", "C2": "1 H at 1.10 Å, 1 N at 1.44 Å and 2 C at 1.54 Å", "C3": "1 O at 1.23 Å, 1 N at 1.35 Å (O–C–N 125°) and 1 C at 1.52 Å", "C4": "1 H at 1.08 Å, 1 C at 1.37 Å and 1 N at 1.38 Å (C–C–N 110°)", "C5": "2 C at 1.37 and 1.49 Å and 1 N at 1.38 Å", "C6": "2 O at 1.26 Å (124° apart) and 1 C at 1.54 Å", "C7": "2 H at 1.09 Å (108° apart), 1 N at 1.47 Å and 1 C at 1.52 Å (N–C–C 111°)", "C8": "1 H at 1.08 Å and 2 N at 1.32 and 1.35 Å (N–C–N 111°)", "H1": "1 O at 0.98 Å, facing 1 O at 1.82 Å (O–H···O 153°)", "H2, H3, H4, H5, H9, H10 and H15": "1 C at 1.08 to 1.10 Å", "H6, H8 and H12": "1 O at 0.98 to 0.99 Å, facing 1 O at 1.69 to 1.75 Å (O–H···O 165 to 172°)", "H7": "1 N at 1.02 Å, facing 1 O at 2.12 Å (N–H···O 143°)", "H11 and H13": "1 N at 1.03 Å, facing 1 O at 1.87 to 1.93 Å (N–H···O 149 to 151°)", "H14": "1 N at 1.03 Å, facing 1 O at 1.73 Å (N–H···O 172°)", "H16": "1 N at 1.06 Å, facing 1 N at 1.72 Å (N–H···N 163°)", "O1, O3 and O5": "1 C at 1.23 to 1.26 Å", "O2 and O4": "2 H at 0.98 to 0.99 Å (104° apart)", "N1 and N3": "1 H at 1.02 to 1.03 Å and 2 C at 1.35 to 1.44 Å (C–N–C 108 to 123°)", "N2": "2 C at 1.32 and 1.38 Å (106° apart)", "N4": "3 H (2 at 1.03 and 1 at 1.06 Å) and 1 C at 1.47 Å"}, "lowest_mixture_of_other_formulas": [{"formula": "NH4CH2O2N", "space_group": "Ibam", "share_of_atoms": 0.333, "formation_energy_eV_per_atom": -0.731, "structure_is_from": "the Materials Project"}, {"formula": "(NH4)2CO3·H2O", "space_group": "Pnma", "share_of_atoms": 0.258, "formation_energy_eV_per_atom": -0.855, "structure_is_from": "OQMD"}, {"formula": "NH3·H2O", "space_group": "Pbca", "share_of_atoms": 0.212, "formation_energy_eV_per_atom": -0.675}, {"formula": "C", "share_of_atoms": 0.197}], "energy_above_that_mixture_meV_per_atom": 121}, "structure": {"cell": {"a": 5.972, "b": 7.171, "c": 12.685, "beta": 100.52}, "sites": [["C", "2a", 0.0224, 0, 0.3401], ["C", "2a", 0.0662, 0.3351, 0.7339], ["C", "2a", 0.1593, 0.574, 0.2167], ["C", "2a", 0.2032, 0.9204, 0.5383], ["C", "2a", 0.205, 0.9465, 0.4311], ["C", "2a", 0.2791, 0.3926, 0.8151], ["C", "2a", 0.3659, 0.5276, 0.1678], ["C", "2a", 0.4534, 0.3686, 0.483], ["H", "2a", 0.0571, 0.6723, 0.9569], ["H", "2a", 0.0651, 0.937, 0.5818], ["H", "2a", 0.0806, 0.1111, 0.2921], ["H", "2a", 0.1208, 0.5583, 0.6283], ["H", "2a", 0.1216, 0.2238, 0.6852], ["H", "2a", 0.1421, 0.2283, 0.9868], ["H", "2a", 0.2213, 0.8466, 0.189], ["H", "2a", 0.2087, 0.9408, 0.9892], ["H", "2a", 0.275, 0.3332, 0.4696], ["H", "2a", 0.3275, 0.549, 0.0813], ["H", "2a", 0.3127, 0.2422, 0.1601], ["H", "2a", 0.4463, 0.848, 0.019], ["H", "2a", 0.4252, 0.8099, 0.8481], ["H", "2a", 0.4899, 0.9255, 0.3498], ["H", "2a", 0.5066, 0.6189, 0.2009], ["H", "2a", 0.4939, 0.3209, 0.2751], ["O", "2a", 0.0471, 0.4522, 0.2514], ["O", "2a", 0.1012, 0.1413, 0.0406], ["O", "2a", 0.2818, 0.3689, 0.9135], ["O", "2a", 0.2968, 0.8333, 0.9713], ["O", "2a", 0.4437, 0.4551, 0.7766], ["N", "2a", 0.113, 0.7578, 0.2171], ["N", "2a", 0.4172, 0.8712, 0.591], ["N", "2a", 0.4259, 0.912, 0.4197], ["N", "2a", 0.4402, 0.3345, 0.1909]], "relaxed_in": "r²SCAN+rVV10", "before_relaxation": {"source": "a measured one from the Crystallography Open Database", "space_group": "P2_1", "cell": {"a": 6.039, "b": 7.267, "c": 12.926, "beta": 99.91}, "sites": [["C", "2a", 0.0296, 0, 0.3435], ["C", "2a", 0.0586, 0.3365, 0.7282], ["C", "2a", 0.162, 0.5775, 0.2201], ["C", "2a", 0.2034, 0.9244, 0.5384], ["C", "2a", 0.209, 0.9477, 0.4338], ["C", "2a", 0.2658, 0.3964, 0.8078], ["C", "2a", 0.3631, 0.5307, 0.1685], ["C", "2a", 0.4559, 0.3739, 0.4804], ["H", "2a", 0.036, 0.6682, 0.949], ["H", "2a", 0.0731, 0.9384, 0.5697], ["H", "2a", 0.0903, 0.0946, 0.3008], ["H", "2a", 0.0978, 0.5556, 0.6287], ["H", "2a", 0.1082, 0.2386, 0.6828], ["H", "2a", 0.109, 0.2352, 0.9838], ["H", "2a", 0.2054, 0.8356, 0.1938], ["H", "2a", 0.224, 0.9392, 0.9938], ["H", "2a", 0.2999, 0.3459, 0.4663], ["H", "2a", 0.321, 0.5453, 0.0914], ["H", "2a", 0.3262, 0.2617, 0.1714], ["H", "2a", 0.432, 0.8502, 0.0108], ["H", "2a", 0.443, 0.816, 0.8417], ["H", "2a", 0.4844, 0.9192, 0.3649], ["H", "2a", 0.4871, 0.6176, 0.1934], ["H", "2a", 0.4883, 0.3299, 0.263], ["O", "2a", 0.0507, 0.4576, 0.2537], ["O", "2a", 0.1016, 0.1568, 0.0406], ["O", "2a", 0.2625, 0.3809, 0.904], ["O", "2a", 0.3159, 0.8468, 0.9779], ["O", "2a", 0.4309, 0.4546, 0.7696], ["N", "2a", 0.1204, 0.7598, 0.2229], ["N", "2a", 0.4141, 0.8776, 0.592], ["N", "2a", 0.4292, 0.9146, 0.4236], ["N", "2a", 0.4411, 0.3416, 0.1926]]}}, "measured": ["Measured at 193 K: a = 6.039 Å, b = 7.267 Å, c = 12.926 Å and β = 99.91° (Journal of the American Chemical Society, 2005; COD 4100245). The relaxed volume is 4.4% smaller. In the measured cell, the relaxed fractional coordinates put every atom but H within 0.17 Å of its measured place, and every H within 0.22 Å. A measured place of H is often rough, above all where it was found with X-rays, which hardly see H and put it too near the atom that it is bonded to."], "notes_on_the_results": {"notes": ["DFT reaches this structure both by itself and after a learned potential has taken the relaxation's first steps. No distortion of lower symmetry was looked for, except any that an order of spins or orbitals brings, so the crystal may be unstable against one.", "The strongest bonds, judged by their lengths, form separate C₈H₁₂O₃N₄ and H₂O groups, and the shortest contact between those is H–O at 1.69 Å. Between atoms other than H it is O–O at 2.66 Å.", "No moments survive from a start with parallel spins.", "The band gap is direct, at the zone-boundary point k = (0.5, 0, 0). Here k is in the reciprocal axes of the conventional cell."]}, "run_times": {"relaxation_and_ground_state": ["The learned potential PET-MAD, first guess at the structure, which DFT may not use (66 atoms): 46 s on 4 vCPUs (AMD EPYC).", "r²SCAN+rVV10 single point, 2 runs (66 atoms, 24 k-points, spin-polarised): 26 to 35 s each on 16 vCPUs (Intel Xeon).", "r²SCAN+rVV10 relaxation, 3 runs (66 atoms): from 32 s (72 k-points, 2 steps) to 71 s (24 k-points, 15 steps) on 16 vCPUs (Intel Xeon), summing to 2.3 min.", "r²SCAN+rVV10 single point with band energies, 3 runs (66 atoms, 24 k-points): from 23 s (bands at 19 k-points) to 60 s (bands at 42 k-points) on 16 vCPUs (Intel Xeon), summing to 2.3 min.", "Together these used 93 vCPU-minutes."]}}